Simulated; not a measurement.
{"formula": "ErP", "space_group": "Fm-3m", "property": "dilute substitutional solute", "of": {"solute": "Ta"}, "method": {"name": "r²SCAN supercell, relaxed in a fixed cell and corrected for its strain", "program": "our DFT code", "known_error": "In pure non-magnetic metals, plain r²SCAN missed 22 measured heats of solution by 0.13 eV on average and up to 0.5, 32 changes of volume by 0.6 Å³ and up to 3.8, with transition metals' the worst, and 18 bindings with a vacancy by 0.07 eV and up to 0.2, and all three heats at saturation were 0.3 to 0.7 eV too high; no compound was checked."}, "notes": ["One atom of Ta took the place of one of Er or P in a supercell of 54 atoms that repeats every 11.9 Å, and the atoms were relaxed in the fixed cell. Each of two unlike sites was calculated.", "The remaining notes are on the crystal's structure and ground state.", "Er is calculated as trivalent, with its 4f electrons held in the core, so their moment and levels are left out. Its PAW file is pslibrary's, regenerated with an added f projector that was set by agreement with VASP."], "caution": "Some of these results are doubtful; see the notes after them.", "structure": {"cell": {"a": 5.605}, "sites": [["Er", "4a", 0, 0, 0], ["P", "4b", 0.5, 0.5, 0.5]], "relaxed_in": "r²SCAN", "starting_structure": "a calculated one from the Materials Project"}, "values": {"replaces": "Er", "heat_of_solution_from_its_element_eV": -1.02, "chemical_potential_of_the_replaced_atom_for_that_heat_from_its_element_eV": -3.69, "heat_of_solution_at_saturation_eV": 1.01, "change_of_volume_Å3_per_solute_atom": -18.3, "strongest_binding_with_a_neighbouring_vacancy_that_is_not_rare_at_that_chemical_potential_eV": null}, "ground_state": {"method": "r²SCAN", "program": "our DFT code", "energy_above_hull_meV_per_atom": 0, "magnetic_order_without_4f_moments": "none"}, "notes_on_the_results": {"notes": ["With a lone vacancy of Er, a check fails. It seems to shift the Fermi level of so small a supercell, which can make its energy far too high. So any figure below for the binding energy is only as calculated, and doesn't count as a value.", "Its heat of solution on Er is −1.02 eV, counted from bcc Ta (space group Im-3m), so dissolving it gives off heat. That is for the growth of the host that favours the solute most, with a chemical potential, counted from the element at 0 K, of −3.69 eV for Er, in equilibrium with solid ErP₅ (structure by analogy). The heat would be 4.49 eV on P, in the growth that favours each. So those differences needn't be site preferences. The Ta prefers the site of Er to that of P by 9.20 eV where the host is grown poorest in Er, and the site of Er to that of P by 1.82 eV where it is poorest in P. At saturation the heat on Er is 1.01 eV, with chemical potentials, counted from the elements at 0 K, of −1.85 eV for Ta and −3.51 eV for Er, in equilibrium with solid TaP from the Materials Project. The higher the heat at saturation, the less dissolves.", "With the Ta on Er, relaxing moves the nearest atoms: 6 P by 0.16 Å inwards. The Ta stays on the site, and as nearest neighbours has 6 P at 2.64 Å. By the cell's stress and the host's bulk modulus, each atom of Ta would shrink the crystal by 18.3 Å³, or 83% of a mean atom's volume. For the fixed cell's strain, 0.05 eV has been taken off its energy there. For a large misfit, larger cells changed the heats by up to 0.2 eV in our three tests, and may change them by more. The Ta has next to no moment.", "On P the Ta would change the volume by +6.8 Å³, ends 1.46 Å off the site, has a moment of 1.03 μB, and has 3 P at 2.70 Å and 3 Er at 2.73 Å.", "Its binding energy with a vacancy of P at 2.80 Å is −0.04 eV, so they repel. There the Ta, which is on Er, moves 0.28 Å away from the empty site. With other neighbours it is 0.93 eV for Er at 3.96 Å. Each is counted from the solute and the vacancy in cells of their own, with every cell corrected for its strain. A lone vacancy takes 3.50 eV on P and 3.87 eV on Er, in the growth for which the heat of solution is given. A kind that takes over 0.3 eV more than the cheapest is rare, and its binding doesn't count.", "No site between the atoms was calculated. Each cell was relaxed again after the Ta, or a lone vacancy's neighbour, had been pushed 0.3 Å off its place, so that no symmetry could hold it. That lowered the cell's energy by 0.54 eV for the lone Ta on P, and the results above are for that form. A lower form may still have been missed. Zero-point motion and the entropy of vibrations are left out. The 4f electrons of Er are held in the core, so their moments are left out, and their number can't change.", "The remaining notes are on the crystal's structure and ground state.", "In r²SCAN the crystal came out without moments, but a metal with much Er can have a lower state with weak 5d moments, as the element has. The crystal's height above the hull, if any, would then be slightly too high."]}, "run_times": {"this_property": ["Choice of a supercell: 4 s on 16 vCPUs (AMD EPYC).", "Our DFT code, r²SCAN single point, 3 runs (2 atoms, 15×15×15 k-mesh): 10 s each on 4 vCPUs (Intel Xeon), summing to 30 s.", "Our DFT code, r²SCAN single point, 12 runs: from 12 s (54 atoms, 16 k-points, spin-polarised) to 11 min (54 atoms, 5×5×5 k-mesh, spin-polarised) on 16 vCPUs, summing to 20 min.", "Our DFT code, r²SCAN relaxation in a fixed cell, 20 runs (16 k-points): from 9 s (53 atoms, 4 steps) to 3.4 min (54 atoms, spin-polarised, 12 steps) on 16 vCPUs, summing to 16 min.", "Together these used 9.7 vCPU-hours.", "Its runs, timed or not, include those on the perfect crystal, but not any shared ones behind its elements' energies and its competing phases."]}}